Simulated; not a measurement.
{"material": "amorphous Hf₂Y₂O₇ on 4H-SiC", "family": "amorphous insulators on GaN and silicon carbide", "design": {"channel": "4H-SiC", "host": "Y", "guest": "Hf", "share": 0.5, "nitrogen": 0}, "what": "one cell of amorphous Hf₂Y₂O₇", "formula": "Hf18Y18O63", "method": "Quenched from the melt with the learned potential PET-MAD, which also gave the vibrations, and relaxed with its cell in r²SCAN (our DFT code). The gap with vibrations is from one snapshot, so its difference from the gap at rest is noisy. A gap is at Γ. It passes over one filled level for every 20 anions, and up to as many empty ones that are spread over fewer than ten atoms. The optical permittivity is from r²SCAN in VASP.", "check_against_measurements": {"summary": "Barriers for holes were compared with 18 photoemission values from three groups, mostly of simple oxides on GaN. A change of insulator within one group's values was 0.63 eV off, against 1.03 eV for predicting no change, but among the metal oxides alone it was hardly better than predicting no change. Barriers for electrons failed the same check (1.6 eV off, no better than no change), and oxynitrides, the interface's own dipole and the other properties are unchecked.", "properties": {"barrier for holes": {"bar": "missed, with an error in a change of 0.63 eV, where 0.5 was allowed and predicting no change gives 1.03", "least_change_taken_as_resolved": "0.65 eV"}}, "failed": {"barrier for electrons": "an error in a change of 1.63 eV, against a bar of 0.50 and 1.60 for predicting no change"}}, "known_limit": "Against 12 measured cases on GaN and SiC, ten of this method's conduction edges were within about 0.8 eV, as often high as low. MgO's was about 3 eV too low, and that of an oxide of Al and Ti 1.5 eV too high. So a change in the barrier for electrons between insulators was no better than predicting none.", "caveats": ["By our own rule, a cell is partly crystallised if its cations' strongest Bragg peak is over half a perfect crystal's. Glassy ones have 0.15 to 0.4 of it, and some lie between.", "The hybrid's gaps of these glasses can miss those of real films by about 2 eV either way. Silica's is 9.9 eV against a measured 8.9 (Afanas'ev and Stesmans, 2000), and MgO's barriers on GaN are 2.3 eV for holes and 0.1 for electrons, against a measured 1.2 and 2.8 (Supardan and colleagues, 2019)."], "quench_ps": 14.1, "partly_crystallised": false, "density_g_cm3": 7.149, "optical_permittivity_zz": 4.01, "gap_ev": {"r2scan": 4.376, "hse06": 5.448, "dielectric_dependent_pbe0": 6.207, "dielectric_dependent_pbe0_with_vibrations": 6.054}, "cations": {"Hf": {"anions_around": 6.056, "median_bond_angstrom": 2.091}, "Y": {"anions_around": 6.5, "median_bond_angstrom": 2.288}}, "largest_force_left_ev_angstrom": 0.044, "structure_from_learned_potential": {"lattice_angstrom": [[11.054, 0.0, 0.0], [0.0, 11.054, 0.0], [0.0, 0.0, 11.054]], "sites_fractional": [["O", 0.3579, 0.275, 0.5657], ["Hf", 0.255, 0.1934, 0.1694], ["Hf", 0.2832, 0.1578, 0.8865], ["O", 0.04, 0.0342, 0.5295], ["O", 0.845, 0.1757, 0.0069], ["O", 0.9266, 0.078, 0.8057], ["O", 0.2477, 0.0368, 0.2741], ["Hf", 0.7787, 0.4613, 0.7414], ["O", 0.6182, 0.0197, 0.0481], ["O", 0.9376, 0.6786, 0.0822], ["Y", 0.9076, 0.6684, 0.5251], ["O", 0.8186, 0.2066, 0.2508], ["O", 0.9689, 0.0186, 0.2915], ["O", 0.7173, 0.9914, 0.3464], ["O", 0.3955, 0.5568, 0.1215], ["Hf", 0.9618, 0.144, 0.1559], ["O", 0.6744, 0.0471, 0.801], ["O", 0.1797, 0.2903, 0.761], ["Y", 0.6295, 0.1335, 0.2154], ["O", 0.942, 0.961, 0.0767], ["O", 0.6038, 0.327, 0.3564], ["Hf", 0.3913, 0.9613, 0.3791], ["O", 0.7061, 0.7391, 0.5275], ["O", 0.3218, 0.3219, 0.2727], ["Y", 0.4499, 0.8964, 0.0323], ["O", 0.945, 0.8005, 0.3797], ["O", 0.1093, 0.8277, 0.1925], ["O", 0.9239, 0.333, 0.7404], ["Y", 0.1183, 0.9195, 0.3845], ["Y", 0.8004, 0.3724, 0.3708], ["Hf", 0.2711, 0.6584, 0.5371], ["Y", 0.7203, 0.6622, 0.0313], ["O", 0.8057, 0.5125, 0.9153], ["O", 0.2333, 0.793, 0.6559], ["O", 0.2164, 0.2979, 0.0099], ["O", 0.5502, 0.4011, 0.6059], ["O", 0.1484, 0.5349, 0.1633], ["Hf", 0.6075, 0.5821, 0.539], ["O", 0.6999, 0.313, 0.8334], ["O", 0.6493, 0.5968, 0.737], ["O", 0.6165, 0.128, 0.5829], ["Y", 0.7878, 0.1742, 0.6931], ["Hf", 0.0842, 0.4532, 0.6774], ["O", 0.0969, 0.5912, 0.5231], ["Y", 0.9667, 0.686, 0.8503], ["Y", 0.1551, 0.4244, 0.3588], ["Hf", 0.006, 0.9552, 0.7], ["O", 0.2729, 0.7958, 0.3992], ["Y", 0.6306, 0.802, 0.3415], ["Y", 0.2764, 0.6944, 0.2161], ["O", 0.9553, 0.7885, 0.6704], ["Hf", 0.5003, 0.6774, 0.7975], ["O", 0.1248, 0.0978, 0.027], ["O", 0.771, 0.4899, 0.5404], ["Y", 0.4656, 0.4613, 0.2677], ["Y", 0.7907, 0.9759, 0.9426], ["O", 0.3124, 0.5539, 0.3779], ["O", 0.2594, 0.4993, 0.6439], ["O", 0.4129, 0.0977, 0.7712], ["O", 0.8354, 0.2238, 0.4983], ["Y", 0.5576, 0.1734, 0.9078], ["Hf", 0.9695, 0.5118, 0.1451], ["O", 0.579, 0.6011, 0.3628], ["Y", 0.1844, 0.1786, 0.5837], ["O", 0.3, 0.0128, 0.5355], ["Hf", 0.1444, 0.9075, 0.0163], ["O", 0.2913, 0.9611, 0.9071], ["Y", 0.2658, 0.4867, 0.9828], ["Hf", 0.3944, 0.3985, 0.7062], ["O", 0.2805, 0.7843, 0.0424], ["Hf", 0.9221, 0.8282, 0.2009], ["Hf", 0.5178, 0.2364, 0.4908], ["Hf", 0.3211, 0.9409, 0.7119], ["O", 0.4076, 0.3058, 0.8606], ["O", 0.9588, 0.4863, 0.3221], ["O", 0.1672, 0.0546, 0.743], ["O", 0.4599, 0.8601, 0.2341], ["Hf", 0.7691, 0.3494, 0.0167], ["O", 0.0579, 0.8608, 0.8705], ["O", 0.4797, 0.1185, 0.3514], ["Y", 0.0235, 0.2496, 0.892], ["O", 0.3952, 0.5416, 0.8361], ["O", 0.0895, 0.2454, 0.2392], ["O", 0.7731, 0.4782, 0.1524], ["O", 0.0905, 0.3408, 0.5266], ["Hf", 0.8575, 0.06, 0.4342], ["O", 0.5169, 0.8897, 0.4822], ["O", 0.9604, 0.3574, 0.0501], ["O", 0.798, 0.7839, 0.9014], ["O", 0.9276, 0.5593, 0.6988], ["O", 0.5459, 0.7325, 0.9638], ["O", 0.1048, 0.5242, 0.8582], ["O", 0.7454, 0.7853, 0.1825], ["Y", 0.6353, 0.9286, 0.6331], ["O", 0.4806, 0.8529, 0.7493], ["O", 0.3863, 0.1258, 0.0447], ["O", 0.8274, 0.9894, 0.6018], ["O", 0.6144, 0.282, 0.0774], ["O", 0.4477, 0.641, 0.6086]]}, "structure_after_r2scan": {"lattice_angstrom": [[11.382, 0.06, -0.011], [0.06, 11.003, -0.03], [-0.011, -0.03, 10.797]], "sites_fractional": [["O", 0.3599, 0.2773, 0.5722], ["Hf", 0.2524, 0.1926, 0.1723], ["Hf", 0.2836, 0.1636, 0.8838], ["O", 0.0395, 0.038, 0.5304], ["O", 0.8408, 0.1743, 0.0056], ["O", 0.9241, 0.0744, 0.8073], ["O", 0.2486, 0.0298, 0.269], ["Hf", 0.7838, 0.4636, 0.7394], ["O", 0.613, 0.0231, 0.0496], ["O", 0.9377, 0.6759, 0.0799], ["Y", 0.9107, 0.6651, 0.5182], ["O", 0.8211, 0.2027, 0.2553], ["O", 0.9718, 0.0182, 0.2915], ["O", 0.7181, 0.9932, 0.3505], ["O", 0.3865, 0.5498, 0.1224], ["Hf", 0.9625, 0.1462, 0.1559], ["O", 0.6724, 0.0496, 0.8027], ["O", 0.1669, 0.2876, 0.7641], ["Y", 0.6294, 0.137, 0.2209], ["O", 0.9394, 0.9643, 0.0738], ["O", 0.6024, 0.318, 0.3484], ["Hf", 0.39, 0.9565, 0.378], ["O", 0.7065, 0.7418, 0.5256], ["O", 0.3185, 0.3183, 0.2813], ["Y", 0.4498, 0.9009, 0.0326], ["O", 0.9543, 0.7993, 0.3781], ["O", 0.1094, 0.8259, 0.1869], ["O", 0.9196, 0.3317, 0.7444], ["Y", 0.1204, 0.9199, 0.3854], ["Y", 0.7936, 0.3759, 0.3666], ["Hf", 0.2698, 0.6547, 0.54], ["Y", 0.7266, 0.6633, 0.0306], ["O", 0.8132, 0.5131, 0.9162], ["O", 0.2395, 0.7901, 0.6616], ["O", 0.2179, 0.2974, 0.0127], ["O", 0.5512, 0.403, 0.5901], ["O", 0.1435, 0.5333, 0.1649], ["Hf", 0.6091, 0.5863, 0.538], ["O", 0.6974, 0.3182, 0.8295], ["O", 0.6475, 0.5948, 0.7415], ["O", 0.6157, 0.1307, 0.5827], ["Y", 0.7857, 0.1747, 0.695], ["Hf", 0.084, 0.4511, 0.6808], ["O", 0.1007, 0.5913, 0.5211], ["Y", 0.9681, 0.6873, 0.8501], ["Y", 0.1524, 0.4264, 0.3597], ["Hf", 0.0083, 0.9558, 0.7005], ["O", 0.2724, 0.7934, 0.399], ["Y", 0.6309, 0.8053, 0.3372], ["Y", 0.2717, 0.6905, 0.2139], ["O", 0.9624, 0.7883, 0.6641], ["Hf", 0.5037, 0.6796, 0.8043], ["O", 0.123, 0.0977, 0.03], ["O", 0.7682, 0.4942, 0.5388], ["Y", 0.4581, 0.4587, 0.2724], ["Y", 0.7832, 0.9765, 0.9484], ["O", 0.3113, 0.5514, 0.3796], ["O", 0.2552, 0.4969, 0.6498], ["O", 0.4117, 0.0986, 0.7699], ["O", 0.8314, 0.2285, 0.5011], ["Y", 0.5526, 0.1787, 0.9058], ["Hf", 0.9699, 0.508, 0.144], ["O", 0.5788, 0.6006, 0.3585], ["Y", 0.188, 0.1797, 0.5829], ["O", 0.2951, 0.0097, 0.5341], ["Hf", 0.1502, 0.909, 0.0158], ["O", 0.2916, 0.9641, 0.9069], ["Y", 0.2648, 0.4836, 0.978], ["Hf", 0.4033, 0.4158, 0.6983], ["O", 0.2862, 0.7868, 0.0419], ["Hf", 0.927, 0.8292, 0.1976], ["Hf", 0.5148, 0.2357, 0.4907], ["Hf", 0.3228, 0.9403, 0.7135], ["O", 0.4014, 0.3133, 0.8518], ["O", 0.9561, 0.4869, 0.3251], ["O", 0.1667, 0.0542, 0.744], ["O", 0.4631, 0.8585, 0.2332], ["Hf", 0.7699, 0.3473, 0.0147], ["O", 0.0626, 0.8587, 0.8709], ["O", 0.476, 0.1139, 0.3506], ["Y", 0.0201, 0.2376, 0.8891], ["O", 0.3969, 0.5496, 0.8421], ["O", 0.091, 0.243, 0.2442], ["O", 0.7783, 0.476, 0.1551], ["O", 0.0912, 0.339, 0.5276], ["Hf", 0.8586, 0.0646, 0.432], ["O", 0.5149, 0.8883, 0.484], ["O", 0.9601, 0.3474, 0.0542], ["O", 0.8, 0.7854, 0.897], ["O", 0.9296, 0.5578, 0.695], ["O", 0.5526, 0.7339, 0.9725], ["O", 0.1025, 0.5274, 0.8612], ["O", 0.7535, 0.7896, 0.1822], ["Y", 0.6383, 0.9312, 0.6315], ["O", 0.481, 0.8529, 0.7507], ["O", 0.3851, 0.1298, 0.044], ["O", 0.8273, 0.9907, 0.6003], ["O", 0.6183, 0.2847, 0.0746], ["O", 0.4456, 0.6251, 0.6117]]}, "run_times": ["r²SCAN and HSE06 on the channel's crystal in our DFT code (8 atoms): 8 s on 16 vCPUs (Intel Xeon).", "melt, quench and vibrations of the glass with PET-MAD, 6 runs (99 atoms): 831 to 927 s each on 4 vCPUs (Intel Xeon).", "r²SCAN relaxation of the glass in our DFT code, 6 runs (99 atoms): 112 to 301 s each on 16 vCPUs (AMD EPYC, Intel Xeon).", "levels of the glass in our DFT code, once with HSE06 and twice with dielectric-dependent PBE0, 6 runs (99 atoms): 342 to 863 s each on 16 vCPUs (AMD EPYC, Intel Xeon).", "melt and quench of the insulator on the channel with PET-MAD, 10 runs (268 atoms): 1,264 to 1,493 s each on 16 vCPUs (AMD EPYC).", "r²SCAN relaxation of the stack in our DFT code, 10 runs (364 atoms): 239 to 1,013 s each on 16 vCPUs (AMD EPYC, Intel Xeon)."]}